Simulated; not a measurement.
{"formula": "PbOsO3", "space_group": "Fd-3m", "property": "relaxed structure and formation energy", "method": {"name": "r²SCAN", "program": "dft", "known_error": "On oxides and halides in our tests, it missed measured formation enthalpies by 0.07 eV per atom and volumes by 1% on average. Its competing phases and elements may have used one too. Put on one zero, their energies agreed within 0.13 meV per atom in nine of ten, but about one magnetic run in fifty ended in another state."}, "notes": ["A learned potential took the relaxation's first steps, and DFT finished it. No distortion of lower symmetry was looked for, except any that an order of spins or orbitals brings, so the crystal may be unstable against one.", "The values with spin–orbit coupling rest on a further run, with no atom moved and the spins started along c. All the others leave it out. In our tests on four compounds of Pb, formation energies lay 0.12 eV per atom below measured enthalpies on average without the coupling, and 0.03 below with it.", "The hull is built from a list of measured and predicted phases of these elements, in the same method. Most of those were relaxed by a learned potential and then loosely by DFT, which in a few left the potential's cell as it was.", "In our tests the cohesive energies of 22 transition metals missed by 0.4 eV per atom on average, and a compound carries its elements' errors in proportion.", "Without spin–orbit coupling, which lowers free atoms of Tl, Pb, Bi and Po, the cohesive energy is too high.", "The states at the Fermi level are averaged over about 0.1 eV.", "The formation energy is relative to fcc Pb, hcp Os and O₂ molecules.", "Our list of phases has no other structure of this formula, so none was compared.", "Without a U, r²SCAN can turn an insulating oxide or halide with moments into a metal.", "The magnetic orders were compared without spin–orbit coupling, which is strong on Os, and can change which is lowest.", "r²SCAN can give a metal moments that are too large, or that the real one lacks, and can choose the wrong order."], "structure": {"origin_choice": 2, "cell": {"a": 10.342}, "sites": [["Pb", "16c", 0, 0, 0], ["Os", "16d", 0.5, 0.5, 0.5], ["O", "48f", 0.4308, 0.125, 0.125]], "relaxed_in": "r²SCAN", "before_relaxation": {"source": "a calculated one from the Materials Project", "space_group": "Fd-3m", "origin_choice": 2, "cell": {"a": 10.337}, "sites": [["Pb", "16c", 0, 0, 0], ["Os", "16d", 0.5, 0.5, 0.5], ["O", "48f", 0.4304, 0.125, 0.125]]}}, "values": {"formation_energy_eV_per_atom": -1.128, "energy_above_hull_meV_per_atom": 71, "cohesive_energy_eV_per_atom": 5.02, "band_gap_eV": 0.0, "states_at_fermi_level_per_eV_per_atom": 0.47, "unenhanced_sommerfeld_coefficient_mJ_per_K2_per_mol_of_atoms": 1.1, "density_g_per_cm3": 10.7, "volume_Å3_per_atom": 13.83, "magnetic_order": "antiferromagnetic", "kind_of_order_is_decided_in_this_method": true, "net_moment_μB_per_formula_unit": 0.0, "formation_energy_with_spin_orbit_eV_per_atom": -1.098, "band_gap_with_spin_orbit_eV": 0.0, "states_at_fermi_level_with_spin_orbit_per_eV_per_atom": 0.41, "dimensions_of_bonding": 3, "is_polar": false, "nearest_neighbours_Å": {"Os–O": 1.96, "Pb–O": 2.61}, "neighbours": {"Pb": "6 O at 2.61 Å", "Os": "6 O at 1.96 Å [OsO₆ octahedron]", "O": "2 Os at 1.96 Å (137° apart) and 2 Pb at 2.61 Å"}, "shortest_distances_of_other_pairs_Å": {"Pb–Pb": 3.66, "Pb–Os": 3.66, "Os–Os": 3.66}, "lowest_mixture_of_other_formulas": [{"formula": "Pb14Os10O39", "space_group": "Amm2", "share_of_atoms": 0.548, "formation_energy_eV_per_atom": -1.251, "structure_is_by_analogy": true}, {"formula": "Pb3Os3O10", "space_group": "I4_1/amd", "share_of_atoms": 0.417, "formation_energy_eV_per_atom": -1.233, "structure_is_by_analogy": true}, {"formula": "Os", "share_of_atoms": 0.035}], "energy_above_that_mixture_meV_per_atom": 71}, "notes_on_the_results": {"notes": ["Through its 6 O, Pb shares edges with 6 Os, and corners with 6 Pb (Pb–O–Pb 89°). Through its 6 O, Os shares edges with 6 Pb, and corners with 6 Os (Os–O–Os 137°).", "The relaxed crystal is itself among the listed phases, one from the Materials Project, and the Materials Project or the COD lists a sample in its space group.", "In its magnetic order, a distortion shifts atoms by up to 0.06 Å, which is averaged out in the structure that is given. Before that averaging, Os has 6 O (2 at 1.94, 2 at 1.96 and 2 at 1.99 Å)."]}, "run_times": {"relaxation_and_ground_state": ["r²SCAN single point, 5 runs (20 atoms): from 6 s (128 k-points, light settings) to 38 s (4×4×4 k-mesh, spin-polarised) on 4 vCPUs (AMD EPYC), summing to 88 s.", "r²SCAN single point, 8 runs: from 8 s (20 atoms, 5×5×5 k-mesh, spin-polarised, light settings) to 60 s (40 atoms, 245 k-points, spin-polarised) on 16 vCPUs (AMD EPYC), summing to 3.4 min.", "r²SCAN relaxation, 7 runs: from 9 s (20 atoms, 7×7×7 k-mesh, 5 steps) to 4.7 min (40 atoms, 72 k-points, spin-polarised, 9 steps) on 16 vCPUs (AMD EPYC), summing to 9.3 min.", "r²SCAN single point with band energies (40 atoms, 245 k-points, bands at 66 k-points, spin-polarised): 2.4 min on 16 vCPUs (AMD EPYC).", "r²SCAN single point with density of states (40 atoms, 32 k-points, 256-point k-mesh for the density of states, spin-polarised): 56 s on 16 vCPUs (AMD EPYC).", "r²SCAN+SOC single point with density of states (40 atoms, 32 k-points, 256-point k-mesh for the density of states): 16 min on 16 vCPUs (AMD EPYC).", "Together these used 8.7 vCPU-hours."]}}